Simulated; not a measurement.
{"formula": "YbP", "space_group": "Fm-3m", "property": "the elastic constants, and the bulk, shear and Young's moduli", "method": {"name": "small strains, starting from the crystal as relaxed in r²SCAN", "program": "VASP 6.6.1", "run_in": "r²SCAN", "as_run": ["VASP strained the relaxed crystal, in r²SCAN."], "in_general": "The cell is strained slightly along each independent direction, its atoms are relaxed, and the elastic constants are read from the stresses, in the ground state's own method and magnetic order. The moduli are Hill's means for a dense polycrystal at 0 K. They say how a perfect crystal gives at first, and nothing of when it yields or breaks. Our DFT code, VASP or ABINIT gives the forces and stresses, and our own scripts fit the constants to them. Outside our DFT code they also relax the atoms, and they correct VASP's stress for its cutoff."}, "notes": ["VASP strained the relaxed crystal, in r²SCAN."], "structure": {"cell": {"a": 5.607}, "sites": [["Yb", "4a", 0, 0, 0], ["P", "4b", 0.5, 0.5, 0.5]], "relaxed_in": "r²SCAN", "starting_structure": "a calculated one from the Materials Project"}, "values": {"bulk_modulus_in_GPa": null, "shear_modulus_in_GPa": null, "Young's_modulus_in_GPa": null}, "notes_on_the_results": {"notes": ["Stiffness: no result. A strained cell's calculation didn't finish."]}, "run_times": {"this_calculation": ["The learned potential PET-OMat, finite-difference Hessian to precondition DFT's relaxation (4 atoms): 1 s on 4 vCPUs (AMD EPYC).", "VASP, r²SCAN relaxation in a fixed cell for the elastic constants, unfinished (4 atoms, 19×19×19 k-mesh, spin-polarised): 5.0 h on 32 vCPUs (AMD EPYC).", "Together these used 160 vCPU-hours."]}}